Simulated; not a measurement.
{"formula": "Ni2MnGe", "space_group": "Cmcm", "property": "Bader charges", "method": {"name": "r²SCAN, with Bader's analysis of the density", "program": "our DFT code", "known_error": "In our tests on over 100 crystals, our DFT code's and VASP's mean charges of an element differed by 0.01 e in the median, and by about 0.3 e at most, in perchlorates, where our DFT code's match a calculation with all the electrons."}, "notes": ["A Bader charge is not an oxidation state: in a salt it's usually smaller, and in an alloy it also counts how the atoms share the space.", "Our own script averages the atoms' charges, and gives any maximum of the density on a bond between two like atoms of a non-metal or metalloid to those atoms.", "Electrons between the atoms, as in an electride, count as an atom's unless the density has a maximum there.", "The remaining notes are on the crystal's structure and ground state.", "r²SCAN can give a metal moments that are too large, or that the real one lacks, and can choose the wrong order."], "caution": "The crystal's structure or ground state is in some doubt; see the notes after the results.", "values": {"mean_charges_e": {"Ni": -0.33, "Mn": 0.77, "Ge": -0.11}, "mean_basin_volumes_Å3": {"Ni": 12.7, "Mn": 11.2, "Ge": 14.0}}, "structure": {"cell": {"a": 3.092, "b": 9.739, "c": 6.711}, "sites": [["Ni", "8f", 0, 0.1279, 0.046], ["Mn", "4c", 0, 0.4683, 0.25], ["Ge", "4c", 0, 0.7454, 0.25]], "relaxed_in": "r²SCAN", "starting_structure": "a calculated one from the Alexandria database"}, "ground_state": {"method": "r²SCAN", "program": "our DFT code", "energy_above_hull_meV_per_atom": 45, "magnetic_order": "ferromagnetic"}, "notes_on_the_results": {"notes": ["The remaining notes are on the crystal's structure and ground state.", "Another structure of this formula, one from the Materials Project in space group Fm-3m, lies 20 meV per atom below the crystal."]}, "run_times": {"this_property": ["Our DFT code, r²SCAN single point with Bader charges (8 atoms, 960 k-points, spin-polarised): 68 s on 16 vCPUs (Intel Xeon)."]}}